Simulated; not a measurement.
{"formula": "RbNa2PdO2", "space_group": "Pnnm", "property": "effective masses", "method": {"name": "r²SCAN without spin–orbit coupling or phonons, as the bare bands' conductivity masses, averaged over each edge's carriers at 300 K", "program": "The DFT code and BoltzTraP2 26.3.1"}, "notes": ["A carrier's mass is the harmonic mean over directions.", "The distance to the next band is the least at one k-point, among the states within 0.1 eV of the edge.", "The moments are held in their order, which a real crystal may have lost at 300 K. Another order, even of nearly the same energy, can halve or double a heavy mass.", "Values are capped at 50 mₑ. A heavier mass is only rough, and the interpolation's noise can make it far too light.", "The remaining notes are on the crystal's structure and ground state.", "r²SCAN can choose the wrong magnetic order, or give one to a crystal that really has none."], "caution": "Some of these results are doubtful; see the notes after them.", "structure": {"cell": {"a": 5.586, "b": 9.754, "c": 4.131}, "sites": [["Rb", "2a", 0, 0, 0], ["Na", "4g", 0.4423, 0.2186, 0], ["Pd", "2c", 0, 0.5, 0], ["O", "4g", 0.2178, 0.656, 0]], "relaxed_in": "r²SCAN", "starting_structure": "a calculated one from the Alexandria database"}, "values": {"electron_mass_mₑ": 11, "electron_masses_by_direction_mₑ": {"along b": 4.7, "along a": 21, "along c": "over 50"}, "electron_density_of_states_mass_mₑ": 14, "effective_density_of_conduction_states_at_300_K_per_cm3": 1.3e+21, "distance_to_the_next_conduction_band_of_its_spin_eV": 0.0, "hole_mass_mₑ": "over 50", "hole_masses_by_direction_mₑ": {"along c": 30, "along b": "over 50", "along a": "over 50"}, "hole_density_of_states_mass_mₑ": 27, "effective_density_of_valence_states_at_300_K_per_cm3": 3.4e+21, "distance_to_the_next_valence_band_of_its_spin_eV": 0.0}, "ground_state": {"method": "r²SCAN", "program": "dft", "energy_above_hull_meV_per_atom": 86, "magnetic_order": "antiferromagnetic", "kind_of_order_is_decided_in_this_method": false}, "notes_on_the_results": {"notes": ["Electrons: 4.70 mₑ along b, 21.3 along a and 710 along c, with a harmonic mean of 11.5. Their density-of-states mass, with all bands and valleys, is 14.0 mₑ. At the edge's own wavevector, the next band of its spin lies 0.13 eV higher. Among the states within 0.1 eV of the edge, that vertical distance falls to zero.", "Holes: 29.5 mₑ along c, 67 along b and 130 along a, with a harmonic mean of 53. Their density-of-states mass, with all bands and valleys, is 26.5 mₑ. At the edge's own wavevector, the next band of its spin lies 0.02 eV lower. Among the states within 0.1 eV of the edge, that vertical distance falls to zero.", "HSE06 puts a band edge in another valley, so the masses may differ from these.", "The gap of these bands, 0.38 eV, is well under HSE06's, 1.82, but HSE06 can overstate the gaps of such compounds, so either may be the nearer.", "The real crystal may be a metal, without these band edges.", "The magnetic cell is twice as large as the crystal's primitive cell. That folds the bands, so the next band can be the same one, brought from another wavevector.", "The remaining notes are on the crystal's structure and ground state.", "The magnetic order is undecided, since the lowest states are too close to rank with confidence.", "The gap depends on the order: in r²SCAN and on the same k-points, another state, with a net moment of 1.0 μB per formula unit, has a gap that is 0.18 eV narrower.", "Without a U, the gap in r²SCAN of a compound with moments on an open d shell can be several times too narrow."], "on_the_method": {"known_error": "We have no test on magnets or on bands as narrow as its electrons' and holes', whose masses depend strongly on the functional, and whose real carriers often hop as small polarons."}}, "run_times": {"this_property": ["r²SCAN single point with band energies, 6 runs (24 atoms, 96 k-points, spin-polarised): from 25 s (bands at 2 k-points) to 4.8 min (bands at 168 k-points) on 16 vCPUs, summing to 11 min.", "BoltzTraP2, band interpolation and Boltzmann transport (24 atoms, 16 bands, 218 irreducible k-points): 4 s on 4 vCPUs (AMD EPYC).", "Together these used 2.9 vCPU-hours."]}}